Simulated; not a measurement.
{"formula": "FeNb3S6", "space_group": "P6_322", "property": "electric field gradients and quadrupole couplings", "method": {"name": "r²SCAN", "program": "dft", "known_error": "In our tests on 74 crystals, none a known magnet or with a U, 83 quadrupole couplings lay typically 10% from the measured ones, but small ones can be far off, and in four salts with nearly degenerate d orbitals Fe's Mössbauer splittings were mostly 1.6 to 3 times too large."}, "notes": ["The gradients are for atoms at rest. Vzz is the tensor's principal value of largest size. A coupling is the size of eQVzz/h, for the isotope's tabulated quadrupole moment Q (Stone, IAEA, INDC(NDS)-0833, 2021). A site's number counts its element's sites in the structure's order.", "The remaining notes are on the crystal's structure and ground state.", "Without a U, r²SCAN can turn an insulating sulfide or selenide with moments into a metal, as r²SCAN did GaV₄S₈ in our tests, though most such metals had no gap in HSE06 either.", "r²SCAN can give a metal moments that are too large, or that the real one lacks, and can choose the wrong order."], "caution": "Some of these results are doubtful; see the notes after them.", "structure": {"cell": {"a": 5.804, "c": 12.241}, "sites": [["Fe", "2c", "1/3", "2/3", 0.25], ["Nb", "2a", 0, 0, 0], ["Nb", "4f", "1/3", "2/3", 0.5021], ["S", "12i", -0.0009, 0.3322, 0.6275]], "relaxed_in": "r²SCAN", "starting_structure": "a measured one from the Crystallography Open Database"}, "values": {"sites": {"Fe": {"Vzz_1e21_V_per_m2": 11.1, "asymmetry": 0.34}, "Nb1": {"Vzz_1e21_V_per_m2": -3.38, "asymmetry": 0.09, "Vzz_axis": "along c", "isotope": "93Nb", "quadrupole_coupling_size_MHz": 26.2, "highest_NQR_line_MHz": 4.36}, "Nb2": {"Vzz_1e21_V_per_m2": -3.5, "asymmetry": 0.02, "Vzz_axis": "along c", "isotope": "93Nb", "quadrupole_coupling_size_MHz": 27.1, "highest_NQR_line_MHz": 4.51}, "S": {"Vzz_1e21_V_per_m2": 3.3, "asymmetry": 0.44, "isotope": "33S", "quadrupole_coupling_size_MHz": 5.54, "highest_NQR_line_MHz": 2.86}}}, "ground_state": {"method": "r²SCAN", "program": "dft", "energy_above_hull_meV_per_atom": 0, "magnetic_order": "antiferromagnetic"}, "notes_on_the_results": {"notes": ["By Löwdin's projections, Nb1's d orbitals hold 4.16 electrons, and dxy + dx²−y² − (dxz + dyz)/2 − dz² is +0.07, with z along the axis of Vzz; Nb2's d orbitals hold 4.16 electrons, and dxy + dx²−y² − (dxz + dyz)/2 − dz² is +0.04, with z along the axis of Vzz. These counts move charge from anions to cations, so they compare only between sites with like neighbours, and to about 0.03 electron. A positive imbalance makes Vzz more positive, but uneven p orbitals, which aren't counted, often outweigh it.", "At Fe and S, a coarser mesh of k-points may change the gradient by up to a quarter, or by 0.04 × 10²¹ V/m² where it is small.", "The gradients are those of the magnetic state, whose order, uneven filling of the orbitals or slight distortion can give a site a gradient or an asymmetry that the structure's symmetry forbids. Where it makes a site's atoms differ, the largest is given. Vzz runs from +3.00 to +3.30 at S. An NQR line leaves out the hyperfine field of that order, which would split it."]}, "run_times": {"this_property": ["r²SCAN single point with electric field gradients, 2 runs (40 atoms, spin-polarised): 6.2 min (80 k-points) and 8.8 min (135 k-points) on 16 vCPUs (AMD EPYC).", "r²SCAN single point (40 atoms, 120 k-points, spin-polarised): 7.5 min on 16 vCPUs (AMD EPYC).", "Together these used 6.0 vCPU-hours."]}}